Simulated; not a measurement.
{"property": "core-level binding energies and their shifts (XPS)", "surface": "amorphous SiO₂ with 4.1 Si–CH₃ per nm²", "species": "GaMe3 (trimethylgallium), after a reaction on the surface. It is split into C2H6Ga (bonded to the surface's O) and CH3 (bonded to the surface's Si). Within the adsorbate 1 Ga–C bond opened. Within the slab 1 Si–O bond opened.", "structure_from": "r²SCAN+rVV10 in our DFT code relaxed it, after a search with a learned potential. That search was for the whole adsorbate and met this product on the way, so other products may lie lower, and the barrier to it wasn't calculated. In that functional it lies at -1.35 eV from the clean slab and the free adsorbate.", "series": ["Core levels of the products of the adsorption of the compounds MMe3 on amorphous SiO₂ with 4.1 Si–CH₃ per nm², changing the central atom M", "Core levels of the products of the adsorption of GaMe3 on the metals, nitrides and oxides that meet in selective deposition, changing the surface", "Core levels of the products of the adsorption of GaMe3 on amorphous SiO₂, changing how the surface is ended"], "slab": "The slab was cut from a glass that the learned potential PET-MAD-S 1.6 quenched from the melt, and that r²SCAN+rVV10 relaxed to zero stress. Its lower part is held, and the cut bonds there are capped with H or OH. That potential chose which silanols to condense, and annealed the top, and r²SCAN+rVV10 then chose among several forms. CH₃ took the place of every silanol's OH, and one Si bears two. Here its cell has 54 O, 29 Si, 33 H, 9 C and Ga in all, on 1.45 nm², which makes 0.69 of the added species per nm². This is one patch of 1.5 nm² of one glass, whose sites differ from each other and from other patches'. It has strained small rings, and hollows about 5 Å deep. Its CH₃ are crowded, so taking one off can also release strain.", "definition": "A binding energy is the energy that takes one electron out of that atom's core shell, with the other electrons relaxed and the nuclei held, as in the main line of an X-ray photoelectron spectrum (XPS). It counts from the clean face's vacuum level, with the substrate's own lines held where they are on the clean face, as spectra are aligned in practice. A measured spectrum counts from the sample's Fermi level, and so lies several eV lower, so it's the distances between the lines here, the substrate's included, that compare with one. A shift is this line less the other, so that a positive one is a higher binding energy. Its initial-state part is the change in the depth of the shell's Kohn–Sham level without a hole, and its final-state part is the rest, which is negative where the hole is better screened. Satellites, multiplets and vibrations are left out.", "method": "Plane-wave PAW DFT in VASP 6.6.1, in r²SCAN, HSE06 and PBEsol, all on that one structure, with a cutoff of 450 eV, real-space projectors, Gaussian smearing of 0.05 eV, the Γ point, and the Coulomb kernel cut off across the vacuum. The PAW files are O, Si_GW, H, C and Ga_d. Each energy is the difference of two self-consistent total energies, with and without the hole (ΔSCF). The hole is spherical and has no spin, and the rest of the core is frozen. The runs have no spin. The electron leaves the slab. Our own classical correction turns the thin slab, with a hole in every cell, into a thick solid with one hole. It treats the hole as a charge in a layered dielectric (after Komsa and Pasquarello, Phys. Rev. Lett. 110, 095505, 2013), whose permittivity is the slab's own answer to a field in r²SCAN. With a hole the bands' fillings are held, with few or no empty bands, so VASP's warnings of too few bands and of their order are expected. The energy is minimised until a step gains under 3 meV, or for at most 16 steps (twice, if those still gain over 30), in PBEsol from the ground state's orbitals, and then in each other functional from the last one's. That aims at the state which grows out of the ground state, though where the hole pulls an empty level down, electrons can drift into it. Charges are Bader's, from critic2, and count the hole's own. They're only a rough guide to a shift, since a hole makes its atom's basin swell, and the border between two atoms of one element moves easily. So a species' gain of Bader electrons overstates what the hole draws from the slab, most of all where its atom is bonded to the surface. A bond here is a distance within about 0.4 Å of the sum of two covalent radii.", "scale": "The calculation gives only differences, so each functional is made to match one measured line of each element, which no shift depends on: Ga 2p3/2 at 1116.4 eV from the Fermi level in gallium (as given by the X-Ray Data Booklet), with HSE06 made to match r²SCAN on GaMe3 gas instead; C 1s at 290.84 eV in CH4 gas (as given by Wang and Chong, 2025); Si 2p3/2 at 107.1 eV in SiH4 gas (our estimate from the 107.3 eV that Ozaki et al., 2016 give for Si 2p, which we take for the doublet's centre); O 1s at 539.9 eV in H2O gas (as given by Ozaki et al., 2016). ", "known_errors": "Our lab check was on OH, water and small molecules on oxides, half of them on TiO₂. r²SCAN missed 14 measured shifts between two lines of one element in one sample by 0.30 eV on average, or 11% of their mean size (HSE06 by 0.31 eV and PBEsol by 0.29 eV), and by 1.1 at most, and had the right sign in 14 of the 14 of 0.2 eV or more. It missed 4 distances between lines of unlike elements by 0.34 eV on average, or 0.16% (HSE06 by 0.26 eV and PBEsol by 0.53 eV), and by 0.5 at most. That met our own marks. It had no case like this one, with such a species on this sort of substrate, so these values' errors may be larger. The scale of Ga is set in a metallic crystal, and carries over to other materials less well. On such scales r²SCAN's binding energies of gases were off from measurements by -0.1 to +0.1 eV for Sn, -1.2 to -0.3 eV for Ti, -1.1 to -0.3 eV for Cr, +0.3 to +0.4 eV for Fe and +0.2 to +0.9 eV for Co (at most 0.3%), and no other element was tested. A distance between such a line and another element's has that error too, and shifts between like compounds should be surer. On the molecules by which we chose the PAW files, r²SCAN's shifts differed on average from those of all-electron PySCF, whose whole core relaxes, by 0.04 eV for Ga (2%; 4 molecules; 0.29 eV in the final-state part alone), 0.05 eV for C (1%; 10 molecules; 0.03 eV in the final-state part alone), 0.18 eV for Si (7%; 6 molecules; 0.11 eV in the final-state part alone) and 0.03 eV for O (2%; 8 molecules; 0.05 eV in the final-state part alone). In tests on a few insulators and semiconductors, a line moved by 0.03 eV on average and 0.16 at most with the holes twice as far apart, at the same coverage (21 holes, in PBEsol); by 0.03 eV on average and 0.10 at most with a thicker slab (9 holes, in PBEsol); by 0.01 eV on average and 0.08 at most with a finer k-mesh (15 holes, in PBEsol); by 0.03 eV on average and 0.13 at most with a cutoff of 600 eV and exact projectors (9 holes, in r²SCAN). Between our thin slabs of one compound, the distance of the substrate's own lines from each other varies by up to about 0.4 eV (0.7 in SrTiO₃). No shift of a surface species from a free molecule was checked against measurements, and such a one also has the error of the face's vacuum level. The lines are for this coverage, and include the field of the species in the other cells. In three PBEsol tests outside metals, a quarter of the coverage moved a line by 0.14 to 0.37 eV, or 14 to 27% of the species' change to the vacuum level. A line also depends on its structure: bonds 0.02 Å shorter moved one molecule's Hf 4f by 0.22 eV.", "substrate": {"about": "Its own lines are of a hole on one atom near the clean slab's middle, which is only 5 Å under its outermost atoms, moved by their initial-state shifts to the mean of that element's atoms there.", "binding_energy_eV": {"Si 2p3/2": {"r²SCAN": 108.09, "HSE06": 108.1, "PBEsol": 107.83}, "O 1s": {"r²SCAN": 537.34, "HSE06": 537.28, "PBEsol": 537.31}}, "standard_deviation_of_those_atoms'_levels_in_r²SCAN_eV": {"Si": 0.22, "O": 0.18}, "electronic_permittivity_in_the_slab's_middle_in_r²SCAN": 2.3, "change_of_the_vacuum_level_from_the_clean_face's_in_r²SCAN_eV": -0.28}, "lines": [{"line": "Ga 2p3/2", "atom": "Ga1", "which_is": "Ga in C2H6Ga, bonded to 2 C, and to O of the surface", "atoms_like_it_with_itself": 1, "bond_lengths_ang": {"C": [1.94, 1.95], "surface O": [1.81]}, "height_over_the_clean_face's_outermost_heavy_atom_ang": 1.1, "binding_energy_eV": {"r²SCAN": 1123.15, "HSE06": 1123.21, "PBEsol": 1122.98}, "shifts": [{"from": "free GaMe3's Ga bonded to 3 C", "eV": {"r²SCAN": 0.0, "HSE06": 0.05, "PBEsol": -0.09}, "initial-state_part_in_r²SCAN_eV": 0.58, "final-state_part_in_r²SCAN_eV": -0.58}], "in_r²SCAN": {"bader_charge_without_and_with_the_hole_e": [1.42, 1.72], "species'_gain_of_bader_electrons_with_the_hole": 0.23, "correction_for_the_hole's_images_already_included_eV": 2.47}}, {"line": "C 1s", "atom": "C2", "which_is": "C in CH3, bonded to 3 H, and to Si of the surface", "atoms_like_it_with_itself": 1, "bond_lengths_ang": {"H": [1.09, 1.09, 1.09], "surface Si": [1.86]}, "height_over_the_clean_face's_outermost_heavy_atom_ang": -0.5, "binding_energy_eV": {"r²SCAN": 289.28, "HSE06": 289.32, "PBEsol": 289.27}, "shifts": [{"from": "free GaMe3's C bonded to 3 H and Ga", "eV": {"r²SCAN": -0.3, "HSE06": -0.27, "PBEsol": -0.41}, "initial-state_part_in_r²SCAN_eV": 0.39, "final-state_part_in_r²SCAN_eV": -0.69}], "in_r²SCAN": {"bader_charge_without_and_with_the_hole_e": [-0.76, -1.43], "species'_gain_of_bader_electrons_with_the_hole": 0.22, "correction_for_the_hole's_images_already_included_eV": 2.3}}, {"line": "C 1s", "atom": "C3", "which_is": "C in C2H6Ga, bonded to 3 H and Ga", "atoms_like_it_with_itself": 2, "bond_lengths_ang": {"H": [1.09, 1.09, 1.09], "Ga": [1.94]}, "height_over_the_clean_face's_outermost_heavy_atom_ang": 1.6, "binding_energy_eV": {"r²SCAN": 289.41, "HSE06": 289.44, "PBEsol": 289.44}, "shifts": [{"from": "free GaMe3's C bonded to 3 H and Ga", "eV": {"r²SCAN": -0.17, "HSE06": -0.15, "PBEsol": -0.24}, "initial-state_part_in_r²SCAN_eV": 0.56, "final-state_part_in_r²SCAN_eV": -0.73}], "in_r²SCAN": {"bader_charge_without_and_with_the_hole_e": [-0.4, -1.23], "species'_gain_of_bader_electrons_with_the_hole": 0.14, "range_of_the_like_atoms'_initial-state_shifts_from_this_one_eV": [0.0, 0.11], "correction_for_the_hole's_images_already_included_eV": 2.53}}, {"line": "Si 2p3/2", "atom": "Si4", "which_is": "surface Si bonded to 2 O and C, and to C of the species", "atoms_like_it_with_itself": 1, "bond_lengths_ang": {"O": [1.64, 1.66], "C": [1.86], "species C": [1.86]}, "height_over_the_clean_face's_outermost_heavy_atom_ang": -1.8, "binding_energy_eV": {"r²SCAN": 106.82, "HSE06": 106.85, "PBEsol": 106.67}, "shifts": [{"from": "the substrate's own line", "eV": {"r²SCAN": -1.27, "HSE06": -1.26, "PBEsol": -1.17}, "initial-state_part_in_r²SCAN_eV": -1.01, "final-state_part_in_r²SCAN_eV": -0.26}], "in_r²SCAN": {"bader_charge_without_and_with_the_hole_e": [3.02, 2.61], "correction_for_the_hole's_images_already_included_eV": 2.22}}, {"line": "O 1s", "atom": "O5", "which_is": "surface O bonded to Si, and to Ga of the species", "atoms_like_it_with_itself": 1, "bond_lengths_ang": {"Si": [1.61], "species Ga": [1.81]}, "height_over_the_clean_face's_outermost_heavy_atom_ang": -0.5, "binding_energy_eV": {"r²SCAN": 535.96, "HSE06": 535.92, "PBEsol": 536.04}, "shifts": [{"from": "the substrate's own line", "eV": {"r²SCAN": -1.37, "HSE06": -1.36, "PBEsol": -1.27}, "initial-state_part_in_r²SCAN_eV": -0.93, "final-state_part_in_r²SCAN_eV": -0.44}], "in_r²SCAN": {"bader_charge_without_and_with_the_hole_e": [-1.47, -0.84], "correction_for_the_hole's_images_already_included_eV": 2.34}}], "agreement_of_the_functionals": {"shifts_whose_sign_they_agree_on": 4, "shifts_whose_sign_they_disagree_on": 0, "other_shifts_within_0.1_eV_of_zero_in_one_or_more": 1, "their_mean_span": "0.11 eV, or 18% of the shifts' mean size"}, "clean_face's_top_atoms'_binding_energies_in_r²SCAN_eV": ["C bonded to 3 H and Si, 0.7 Å deep: 289.31", "Si bonded to 3 O and C, 1.6 Å deep: 107.43", "O bonded to 2 Si, 1.6 Å deep: 537.11", "Si bonded to 2 O and 2 C, 1.8 Å deep: 106.66", "Si bonded to 4 O, 2.1 Å deep: 108.08"], "structure": {"about": "In Å, with z along the outward normal. The atoms with lines are numbered, and the rest of the species and the slab's nearest atoms follow.", "cell_ang": [[12.048, 0.0, 0.0], [-0.184, 12.041, 0.0], [0.0, 0.0, 24.0]], "atoms": ["Ga1 0.00 0.00 0.00", "C2 2.43 -1.84 -1.55", "C3 -0.81 -1.69 0.53", "Si4 3.68 -1.95 -2.92", "O5 -0.57 0.73 -1.55", "H -1.07 -1.68 1.59", "H -0.09 -2.50 0.37", "H -1.69 -1.91 -0.06", "H 2.63 -0.90 -1.03", "H 2.53 -2.66 -0.84", "H 1.41 -1.82 -1.93", "C 1.24 1.15 0.97", "H 0.95 1.22 2.02", "H 2.25 0.73 0.94", "H 1.27 2.15 0.54", "Si -1.20 0.03 -2.86", "O 3.24 -0.86 -4.06", "O 3.68 -3.48 -3.57", "C 5.35 -1.52 -2.23", "O -0.77 -1.55 -2.78", "H 1.31 -3.98 -2.86", "H 0.07 3.70 -0.80", "H 2.33 1.64 -1.59", "H 1.44 0.93 -2.93", "H 5.23 -0.82 -1.40", "H 5.86 -2.40 -1.84", "H 6.01 -1.04 -2.95", "H 0.28 -4.24 -1.44", "H -1.02 3.26 -2.11", "O -0.52 0.63 -4.23", "C 0.30 -4.22 -2.53", "C -3.02 0.27 -2.95", "Si 4.58 -3.96 -4.85", "O 5.34 -2.61 -5.27", "Si -0.99 -3.09 -3.19", "C 2.07 1.76 -2.65", "H -3.26 1.33 -2.92", "O -2.44 -3.57 -2.61", "H -3.52 -0.22 -2.11"]}, "run_times": ["the ground state of a slab in VASP, in PBEsol and then r²SCAN and then HSE06, with its answer to a field (126 atoms): 1,226 s on 16 vCPUs (AMD EPYC).", "a core hole of a slab in VASP, in PBEsol and then r²SCAN and then HSE06, 5 runs (126 atoms): 416 to 1,078 s each on 16 vCPUs (AMD EPYC, Intel Xeon)."]}